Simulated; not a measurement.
{"formula": "Fr4FeSbCl12", "space_group": "P4/mmm", "property": "orbital make-up of the electronic states", "method": {"name": "r²SCAN+U+rVV10 (U = 2.5 eV on Fe), with Löwdin's projections of the states", "program": "our DFT code", "known_error": "In our tests on eleven compounds of Cr to Ni, VASP's U, which acts on other orbitals than our DFT code's, gave the d states 1 to 9 points more of the valence edge, in one made the lowest empty state another band's, and moved the d states' centre up by up to 0.4 eV and the anion's p down by up to 0.6 in the five where those were compared, while another choice of orbitals often changes a share by 10 to 60% of itself."}, "notes": ["Our DFT code projects the states on free atoms' orbitals, made orthogonal by Löwdin's method, and our own script averages over energy, so counts and shares are approximate.", "A shell's centre is the mean energy of the middle 80% of its filled states, over all its element's atoms, and its marks are the means around their 10% and 90% points. Its count includes its share of the bonds, so a formally empty shell has one too.", "Energies are from the valence-band top, and states are counted down to −12 eV, or −17 for Sb 5s, Sb 5p and Cl 3p. A shell may have gaps between its marks, so its centre is a mean and needn't be a level. Weight in a distant band can pull a mark far out, and the centre too.", "The U lowers the filled states of the shell that it acts on and raises the empty ones, so these figures depend on its size.", "The shares of the highest filled and the lowest empty state are means over any states that are degenerate with them. Those within 0.3 eV can differ, since a flatter band nearby can outweigh that state.", "The rest of the states lies in shells that aren't named, such as most elements' outer s, or in no orbital, as between the atoms. Most metals' empty p shells aren't projected on, so their neighbours' counts and shares take in part of that weight.", "These states are calculated without spin–orbit coupling, which would split Sb 5p.", "The remaining notes are on the crystal's structure and ground state.", "Nearly all the compounds of Fr from which the hull is built are copies of like elements' compounds, so a missing competing phase is likelier than usual.", "In our tests on five chlorides and bromides, the gap in r²SCAN with a U was up to 1.5 eV too narrow.", "r²SCAN+U+rVV10 can choose the wrong magnetic order, or give one to a crystal that really has none."], "structure": {"cell": {"a": 7.353, "c": 10.319}, "sites": [["Fr", "4i", 0, 0.5, 0.2294], ["Fe", "1a", 0, 0, 0], ["Sb", "1d", 0.5, 0.5, 0.5], ["Cl", "2g", 0, 0, 0.2352], ["Cl", "2h", 0.5, 0.5, 0.2679], ["Cl", "4j", 0.2321, 0.2321, 0], ["Cl", "4k", 0.2693, 0.2693, 0.5]], "relaxed_in": "r²SCAN+U+rVV10 (U = 2.5 eV on Fe)", "starting_structure": "a guess, made by putting other elements into another crystal's structure, with its cell estimated from like compounds, by learned potentials and a fit to DFT's volumes"}, "values": {"filled_shells": {"Fe 3d": {"electrons_per_atom": 5.8, "centre_eV": -5.56, "lower_mark_eV": -6.1, "upper_mark_eV": -1.7}, "Sb 5s": {"electrons_per_atom": 1.3, "centre_eV": -11.34, "lower_mark_eV": -16.7, "upper_mark_eV": -9.3}, "Sb 5p": {"electrons_per_atom": 2.2, "centre_eV": null, "lower_mark_eV": null, "upper_mark_eV": -5.0}, "Cl 3p": {"electrons_per_atom": 5.5, "centre_eV": -1.94, "lower_mark_eV": -4.4, "upper_mark_eV": -0.4}}, "shares_within_0.3_eV_of_the_valence_band_top_percent": {"Cl 3p": 95, "Fe 3d": 3, "the rest": 2}, "shares_within_0.3_eV_of_the_conduction_band_bottom_percent": {"Cl 3p": 63, "Sb 5s": 33, "the rest": 4}, "shares_of_the_highest_filled_state_percent": {"Cl 3p": 93, "Fe 3d": 6, "the rest": 1}, "shares_of_the_lowest_empty_state_percent": {"Cl 3p": 61, "Sb 5s": 32, "the rest": 7}}, "ground_state": {"method": "r²SCAN+U+rVV10", "program": "our DFT code", "energy_above_hull_meV_per_atom": 0, "magnetic_order": "antiferromagnetic"}, "notes_on_the_results": {"notes": ["Part of Sb 5p lies far down, among the s bands, which pull its lower mark down to −15.5 eV, and can pull its centre too, which comes out at −8.34 eV, so neither is given as a value."]}, "run_times": {"this_property": ["Our DFT code, r²SCAN+U+rVV10 single point with density of states (36 atoms, 3×3×3 k-mesh, 6×6×6 k-mesh for the density of states, spin-polarised): 3.5 min on 16 vCPUs (Intel Xeon)."]}}